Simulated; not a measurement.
{"formula": "V3MnRu4", "space_group": "R-3m", "property": "magnetic moments under pressure", "method": {"name": "r²SCAN, from cells of slightly less and more volume with the shape and atoms relaxed, at 0 K", "program": "dft", "known_error": "In our tests of r²SCAN on three strongly magnetic metals, the net moment's fall with pressure was within 12% of the measured one in two of them, but three times too small in YFe₂, and in 29 crystals whose d ln m/d ln V was 1 or more, another meta-GGA found no magnetic order in half, and typically differed by a factor of two in the rest."}, "notes": ["The remaining notes are on the crystal's structure and ground state.", "r²SCAN can give a metal moments that are too large, or that the real one lacks, and can choose the wrong order."], "structure": {"cell": {"a": 4.24, "c": 20.687}, "sites": [["V", "3a", 0, 0, 0], ["V", "6c", 0, 0, 0.246], ["Mn", "3b", 0, 0, 0.5], ["Ru", "6c", 0, 0, 0.121], ["Ru", "6c", 0, 0, 0.3712]], "relaxed_in": "r²SCAN", "starting_structure": "a guess, made by putting other elements into another crystal's structure, and relaxing or resizing it with learned potentials"}, "values": {"log_moment_slope_with_log_volume": 0.51, "hydrostatic_bulk_modulus_GPa": 250}, "ground_state": {"method": "r²SCAN", "program": "dft", "energy_above_hull_meV_per_atom": 0, "magnetic_order": "antiferromagnetic"}, "notes_on_the_results": {"notes": ["With 2% less and more volume (steps of 0.02 in ln V), and the shape and atoms relaxed, in the same magnetic order, the pressure changes by +5.24 and −4.78 GPa, which is a bulk modulus of 250 GPa. Each 1% of volume changes a by 0.33% and c by 0.35%.", "The integral of the spin density's size, which is 0.64 μB per atom, changes by −1.03% when squeezed and by +1.02% when stretched, so d ln m/d ln V is 0.51."]}, "run_times": {"this_property": ["r²SCAN relaxation in a fixed cell, 5 runs (16 atoms, 432 k-points, spin-polarised): from 39 s (3 steps) to 62 s (4 steps) on 16 vCPUs (AMD EPYC), summing to 4.1 min."]}}